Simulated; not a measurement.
{"material": "amorphous Sb₂₈Se₅₂S₂₀", "nominal_atomic_percent": {"S": 20.0, "Sb": 28.0, "Se": 52.0}, "how_its_cells_were_made": "A learned potential (a NEP) cooled 6 melts of about 100 atoms (starting temperature 1200 K) at 0.7 K/ps, under 0.3 GPa, and another, PET-MAD, annealed them. VASP, in r²SCAN+rVV10 without spin, then relaxed each glass's atoms and volume at 0 K. The melts were cooled under a load, which was chosen to bring six trial glasses near their measured densities. So fast a quench leaves more disorder than a real glass has, and the composition may really crystallise or unmix.", "cell": "Number 1 of 6. One cell's values scatter about the glass's.", "atoms_in_the_cell": {"S": 20, "Sb": 28, "Se": 52}, "structure": {"method": "A learned potential's quench, last relaxed in r²SCAN+rVV10 by our DFT code.", "cubic_cell_side_angstrom": 14.243, "positions_angstrom": {"S": [[6.51, 8.53, 9.24], [11.84, 2.83, 11.67], [9.9, 8.03, 0.92], [12.3, 2.2, 9.82], [5.15, 2.78, 5.81], [11.39, 8.19, 4.13], [3.33, 0.93, 8.27], [14.04, 14.16, 13.42], [2.43, 0.75, 11.42], [4.1, 2.17, 2.32], [1.01, 11.69, 0.93], [0.08, 4.81, 13.9], [12.51, 7.35, 12.64], [12.26, 6.96, 7.48], [11.54, 1.02, 4.11], [8.24, 5.83, 9.22], [6.61, 3.72, 14.12], [12.35, 3.23, 6.53], [7.29, 7.07, 12.6], [13.55, 9.6, 10.17]], "Sb": [[11.86, 6.4, 0.62], [3.13, 10.17, 1.01], [9.47, 2.4, 3.52], [7.36, 10.83, 9.63], [3.56, 3.51, 7.62], [4.01, 9.99, 11.56], [14.15, 4.89, 6.36], [1.17, 11.01, 9.25], [10.46, 4.71, 6.26], [11.78, 11.3, 9.84], [0.95, 11.04, 4.24], [13.77, 2.4, 13.25], [13.51, 2.75, 2.97], [11.45, 9.95, 2.35], [12.15, 13.79, 2.16], [7.97, 5.95, 0.44], [13.79, 9.47, 13.17], [4.7, 8.31, 3.86], [7.18, 4.85, 11.43], [4.26, 3.87, 13.46], [7.05, 11.02, 1.22], [13.33, 13.44, 6.96], [6.68, 4.9, 6.24], [9.83, 9.0, 12.55], [4.13, 4.14, 3.9], [4.55, 9.15, 7.91], [9.03, 7.83, 3.61], [1.77, 14.0, 0.64]], "Se": [[0.58, 0.45, 3.0], [5.25, 0.83, 9.23], [1.1, 6.07, 3.53], [14.16, 13.41, 9.43], [2.14, 11.78, 11.51], [1.83, 7.49, 5.33], [8.07, 7.7, 6.2], [7.85, 10.68, 12.99], [2.1, 6.85, 1.53], [10.63, 4.72, 3.49], [10.04, 4.8, 13.63], [4.2, 5.71, 1.22], [6.48, 9.31, 5.58], [6.27, 2.93, 8.91], [6.1, 13.52, 3.08], [1.58, 2.89, 5.89], [2.77, 8.45, 9.77], [11.91, 2.32, 0.98], [8.64, 1.27, 12.97], [1.48, 12.7, 6.13], [13.72, 8.71, 1.51], [2.71, 8.47, 13.26], [9.95, 4.46, 9.27], [5.91, 8.67, 1.51], [12.07, 11.16, 7.21], [12.42, 11.84, 4.05], [7.56, 14.07, 4.82], [7.84, 0.19, 11.06], [13.98, 5.85, 10.39], [8.38, 11.63, 7.35], [0.66, 4.41, 8.81], [8.77, 10.42, 3.42], [11.58, 10.91, 13.17], [6.48, 12.9, 6.66], [4.6, 11.93, 14.12], [6.6, 5.01, 3.62], [4.02, 0.32, 3.5], [4.46, 6.15, 6.79], [11.81, 6.45, 9.49], [1.55, 2.79, 11.54], [9.87, 9.44, 9.72], [8.94, 2.57, 6.07], [9.55, 13.24, 1.46], [1.2, 3.42, 1.07], [10.17, 13.8, 13.51], [0.19, 9.07, 5.85], [11.1, 0.33, 9.44], [3.8, 10.69, 4.34], [4.82, 11.61, 8.77], [4.54, 0.84, 11.78], [4.57, 5.24, 11.27], [8.9, 1.23, 9.22]]}}, "density": {"method": "The volume that VASP's r²SCAN+rVV10 gave after the learned potential's quench.", "known_error": "It was about 4% under the measured density in 32 chalcogenide glasses and films.", "g_per_cm3": 4.69}, "thermal_conductivity": {"method": "Calculated by the harmonic theory of Allen and Feldman, in r²SCAN+rVV10 without spin, by our plane-wave PAW DFT code. That relaxed the cell's atoms again at its volume, to 0.003 eV/Å, and found its force constants by perturbation theory, at 300 eV and Γ. They were interpolated to 4×4×4 wavevectors. The long-ranged forces of the Born charges are left out in this cell, where the filled and empty levels at that k-point, which may be a defect's, lie within 0.5 eV, and the levels there are smeared by 0.05 eV. A mode's diffusivity sums its couplings to the others by the heat flux, and we gave that sum's delta function a Gaussian's standard deviation of 0.38 meV, which is four spacings of the lower half of the modes. The modes have Bose–Einstein statistics, and the structure is frozen at every temperature. Anharmonicity, the long free paths of sound waves, any electrons' heat and a film's interfaces are left out.", "known_error": "It usually reads low, and it failed its check on changes. For about 35 chalcogenide glasses and films at room temperature, it gave a median of about 0.75 of the measured value, and 0.6 to 1.15 for eight in ten. Most bulk selenides read about 0.7, as did Ge₂Sb₂Te₅, the best-measured film, while one laboratory's films and two Te-rich glasses mostly read high. It followed the changes among bulk Ge–Ga–Se glasses, but among like tellurides it did worse than assuming none. Other temperatures are unchecked, and many such glasses soften or crystallise below 600 K.", "cautions": ["Some of these results are doubtful; see the notes after them."], "at_300_k_w_per_m_k": 0.183, "along_x_y_and_z_at_300_k_w_per_m_k": [0.193, 0.182, 0.174], "by_temperature_w_per_m_k": {"100 K": 0.167, "150 K": 0.176, "200 K": 0.18, "250 K": 0.182, "300 K": 0.183, "400 K": 0.184, "500 K": 0.185, "600 K": 0.185}, "notes_on_the_results": {"cautions": ["In this cell, some interpolated modes away from Γ are imaginary, and are left out.", "In this cell, halving or doubling the Gaussian changes the value at 300 K by 15%.", "In this cell, halving or doubling the Gaussian changes the value at 100 K by 17%."]}}, "run_times": ["r²SCAN+rVV10 relaxation, perturbation theory and Allen–Feldman sums in our DFT code (100 atoms): 929 s on 16 vCPUs (AMD EPYC)."]}